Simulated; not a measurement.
{"formula": "YZr2Ti2", "space_group": "P4/mbm", "property": "Bader charges", "method": {"name": "r²SCAN, with Bader's analysis of the density", "program": "our DFT code", "known_error": "In our tests on over 100 crystals, our DFT code's and VASP's mean charges of an element differed by 0.01 e in the median, and by about 0.3 e at most, in perchlorates, where our DFT code's match a calculation with all the electrons."}, "notes": ["A Bader charge is not an oxidation state: in a salt it's usually smaller, and in an alloy it also counts how the atoms share the space.", "Our own script averages the atoms' charges, and gives any maximum of the density on a bond between two like atoms of a non-metal or metalloid to those atoms.", "Electrons between the atoms, as in an electride, count as an atom's unless the density has a maximum there."], "caution": "The crystal's structure or ground state is in some doubt; see the notes after the results.", "structure": {"cell": {"a": 8.207, "c": 3.393}, "sites": [["Y", "2a", 0, 0, 0], ["Zr", "4h", 0.168, 0.668, 0.5], ["Ti", "4g", 0.3784, 0.8784, 0]], "relaxed_in": "r²SCAN", "starting_structure": "a calculated one from the Alexandria database"}, "values": {"mean_charges_e": {"Y": 1.28, "Zr": -0.05, "Ti": -0.6}, "mean_basin_volumes_Å3": {"Y": 18.7, "Zr": 24.8, "Ti": 22.9}}, "ground_state": {"method": "r²SCAN", "program": "our DFT code", "energy_above_hull_meV_per_atom": 120, "magnetic_order": "antiferromagnetic"}, "notes_on_the_results": {"notes": ["The remaining notes are on the crystal's structure and ground state.", "DFT often gives a metal weak moments that the real one lacks, so this one's may not be real."]}, "run_times": {"this_property": ["Our DFT code, r²SCAN single point with Bader charges (10 atoms, 400 k-points, spin-polarised): 65 s on 16 vCPUs (Intel Xeon)."]}}